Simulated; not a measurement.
{"material": "amorphous Ba₂Nb₂O₇ on GaN", "family": "amorphous insulators on GaN and silicon carbide", "design": {"channel": "GaN", "host": "Ba", "guest": "Nb", "share": 0.5, "nitrogen": 0}, "what": "one cell of amorphous Ba₂Nb₂O₇", "formula": "Ba18Nb18O63", "method": "Quenched from the melt with the learned potential PET-MAD, which also gave the vibrations, and relaxed with its cell in r²SCAN (our DFT code). The gap with vibrations is from one snapshot, so its difference from the gap at rest is noisy. A gap is at Γ. It passes over one filled level for every 20 anions, and up to as many empty ones that are spread over fewer than ten atoms. The number of empty levels that are passed over is 2 in r²SCAN, 2 in HSE06, and in dielectric-dependent PBE0 2 at rest and 3 in the snapshot. So those four gaps may not all end on the same level. With 2 empty levels passed over in each, and the same filled ones, the gaps would be 4.21, 5.28, 6.61 and 6.19 eV. Our DFT code is version 0.2.0, and VASP is version 6.6.1, in our patched build r10. PET-MAD gives forces in two ways, as the gradient of its energy and by a quicker direct prediction, which needn't agree with it. This cell was quenched with the gradient, and the glasses in the method's own check against measurements with the direct forces. The optical permittivity is from r²SCAN in VASP.", "check_against_measurements": {"summary": "Barriers for holes were compared with 18 photoemission values from three groups, mostly of simple oxides on GaN. A change of insulator within one group's values was 0.63 eV off, against 1.03 eV for predicting no change, but among the metal oxides alone it was hardly better than predicting no change. Barriers for electrons failed the same check (1.6 eV off, no better than no change), and oxynitrides, the interface's own dipole and the other properties are unchecked.", "properties": {"barrier for holes": {"bar": "missed, with an error in a change of 0.63 eV, where 0.5 was allowed and predicting no change gives 1.03", "least_change_taken_as_resolved": "0.65 eV"}}, "failed": {"barrier for electrons": "an error in a change of 1.63 eV, against a bar of 0.50 and 1.60 for predicting no change"}}, "known_limit": "Against 12 measured cases on GaN and SiC, ten of this method's conduction edges were within about 0.8 eV, as often high as low. MgO's was about 3 eV too low, and that of an oxide of Al and Ti 1.5 eV too high. So a change in the barrier for electrons between insulators was no better than predicting none.", "caveats": ["By our own rule, a cell is partly crystallised if its cations' strongest Bragg peak is over half a perfect crystal's. Glassy ones have 0.15 to 0.4 of it, and some lie between.", "The hybrid's gaps of these glasses can miss those of real films by about 2 eV either way. Silica's is 9.9 eV against a measured 8.9 (Afanas'ev and Stesmans, 2000), and MgO's barriers on GaN are 2.3 eV for holes and 0.1 for electrons, against a measured 1.2 and 2.8 (Supardan and colleagues, 2019)."], "quench_ps": 13.8, "partly_crystallised": false, "density_g_cm3": 4.39, "optical_permittivity_zz": 3.218, "gap_ev": {"r2scan": 4.213, "hse06": 5.279, "dielectric_dependent_pbe0": 6.608, "dielectric_dependent_pbe0_with_vibrations": 6.433}, "cations": {"Ba": {"anions_around": 6.444, "median_bond_angstrom": 2.75}, "Nb": {"anions_around": 4.944, "median_bond_angstrom": 1.895}}, "largest_force_left_ev_angstrom": 0.037, "structure_from_learned_potential": {"lattice_angstrom": [[12.509, 0.0, 0.0], [0.0, 12.509, 0.0], [0.0, 0.0, 12.509]], "sites_fractional": [["Ba", 0.9827, 0.6582, 0.5263], ["Ba", 0.2744, 0.4588, 0.1799], ["Ba", 0.7541, 0.7459, 0.8079], ["Nb", 0.5379, 0.8115, 0.3796], ["Nb", 0.6849, 0.0248, 0.7868], ["O", 0.1562, 0.6066, 0.2412], ["O", 0.9508, 0.1773, 0.0929], ["Ba", 0.4533, 0.2139, 0.0314], ["O", 0.3274, 0.3921, 0.9732], ["O", 0.1998, 0.2444, 0.3335], ["O", 0.4381, 0.2561, 0.2624], ["O", 0.7849, 0.5883, 0.433], ["O", 0.6258, 0.6109, 0.6967], ["Ba", 0.3428, 0.6401, 0.4861], ["O", 0.6821, 0.8225, 0.3425], ["O", 0.2711, 0.9752, 0.7776], ["O", 0.5649, 0.6715, 0.4722], ["O", 0.5228, 0.8057, 0.0867], ["Nb", 0.0848, 0.1978, 0.056], ["O", 0.1129, 0.0732, 0.9336], ["Nb", 0.6901, 0.2664, 0.8749], ["O", 0.573, 0.127, 0.408], ["Ba", 0.3375, 0.8712, 0.1614], ["O", 0.8099, 0.3063, 0.9463], ["Nb", 0.2349, 0.3539, 0.8687], ["O", 0.5852, 0.3442, 0.953], ["Nb", 0.021, 0.0946, 0.512], ["Nb", 0.9516, 0.7633, 0.0396], ["O", 0.3028, 0.2023, 0.8641], ["O", 0.9, 0.3848, 0.7325], ["O", 0.8058, 0.9585, 0.7351], ["O", 0.071, 0.0766, 0.6523], ["O", 0.5724, 0.1187, 0.1653], ["O", 0.757, 0.1712, 0.7622], ["O", 0.2054, 0.0407, 0.4606], ["Nb", 0.5074, 0.6591, 0.0847], ["Nb", 0.6832, 0.6338, 0.5611], ["O", 0.1568, 0.7274, 0.4241], ["O", 0.0808, 0.789, 0.1201], ["O", 0.1593, 0.5151, 0.5808], ["Nb", 0.7472, 0.4411, 0.4007], ["O", 0.7497, 0.7622, 0.5855], ["O", 0.7804, 0.5278, 0.8581], ["O", 0.6308, 0.1277, 0.9148], ["Ba", 0.075, 0.8866, 0.7451], ["Ba", 0.9671, 0.4606, 0.935], ["Nb", 0.4601, 0.3309, 0.3886], ["O", 0.0435, 0.2386, 0.5037], ["Ba", 0.9572, 0.187, 0.7755], ["O", 0.4235, 0.2575, 0.5094], ["O", 0.9578, 0.7895, 0.896], ["Ba", 0.9671, 0.2797, 0.2971], ["O", 0.1517, 0.4904, 0.8504], ["O", 0.0416, 0.8954, 0.5269], ["O", 0.5182, 0.9398, 0.2745], ["O", 0.0408, 0.0856, 0.3472], ["O", 0.5959, 0.5924, 0.1838], ["Nb", 0.1739, 0.8819, 0.4604], ["Nb", 0.1917, 0.1043, 0.3079], ["Nb", 0.2573, 0.0612, 0.8935], ["O", 0.1062, 0.6842, 0.7115], ["O", 0.3453, 0.022, 0.0024], ["O", 0.1665, 0.1106, 0.1536], ["O", 0.567, 0.6033, 0.96], ["O", 0.7935, 0.4484, 0.26], ["Ba", 0.7345, 0.9471, 0.5143], ["Nb", 0.499, 0.0886, 0.2884], ["Ba", 0.6808, 0.2344, 0.5721], ["O", 0.3653, 0.6283, 0.1003], ["O", 0.2878, 0.3842, 0.7347], ["O", 0.3304, 0.6094, 0.7065], ["O", 0.1076, 0.3278, 0.1229], ["O", 0.28, 0.8497, 0.5538], ["O", 0.645, 0.9117, 0.8748], ["O", 0.8754, 0.0954, 0.5249], ["O", 0.4128, 0.7523, 0.3238], ["O", 0.9098, 0.6227, 0.0583], ["O", 0.9674, 0.7206, 0.318], ["Ba", 0.7806, 0.6808, 0.245], ["Ba", 0.492, 0.4947, 0.8064], ["Ba", 0.6602, 0.9527, 0.0778], ["Nb", 0.783, 0.4713, 0.7199], ["O", 0.0998, 0.2848, 0.9109], ["O", 0.1747, 0.8852, 0.3006], ["O", 0.8307, 0.3323, 0.4441], ["O", 0.5967, 0.042, 0.6689], ["O", 0.3636, 0.4416, 0.3869], ["O", 0.6042, 0.3805, 0.3918], ["Ba", 0.7083, 0.4725, 0.0586], ["Ba", 0.2223, 0.3237, 0.5383], ["O", 0.8359, 0.8345, 0.0932], ["Ba", 0.3953, 0.0191, 0.5979], ["O", 0.5194, 0.8947, 0.4965], ["Nb", 0.1923, 0.566, 0.7159], ["Nb", 0.1024, 0.7367, 0.2703], ["O", 0.6614, 0.3599, 0.751], ["O", 0.84, 0.594, 0.6563], ["O", 0.7027, 0.4629, 0.5676], ["O", 0.3426, 0.0617, 0.2883]]}, "structure_after_r2scan": {"lattice_angstrom": [[12.308, 0.045, -0.203], [0.045, 12.708, 0.27], [-0.203, 0.27, 12.47]], "sites_fractional": [["Ba", 0.9772, 0.6481, 0.5241], ["Ba", 0.2652, 0.4578, 0.1777], ["Ba", 0.7478, 0.7382, 0.813], ["Nb", 0.5379, 0.8161, 0.3804], ["Nb", 0.6937, 0.0249, 0.7897], ["O", 0.1908, 0.6151, 0.2723], ["O", 0.9499, 0.1649, 0.1], ["Ba", 0.4498, 0.2116, 0.0342], ["O", 0.3234, 0.3832, 0.9785], ["O", 0.213, 0.2564, 0.3339], ["O", 0.4456, 0.2527, 0.2601], ["O", 0.779, 0.5918, 0.4342], ["O", 0.6222, 0.6085, 0.6948], ["Ba", 0.3352, 0.635, 0.4688], ["O", 0.684, 0.8207, 0.344], ["O", 0.2615, 0.9751, 0.7843], ["O", 0.5589, 0.6752, 0.4708], ["O", 0.5173, 0.7987, 0.0884], ["Nb", 0.0785, 0.2023, 0.0573], ["O", 0.1091, 0.0816, 0.9385], ["Nb", 0.6907, 0.2617, 0.8799], ["O", 0.5906, 0.1175, 0.4092], ["Ba", 0.3338, 0.878, 0.1595], ["O", 0.8106, 0.3022, 0.9547], ["Nb", 0.2319, 0.3543, 0.8673], ["O", 0.5833, 0.3381, 0.952], ["Nb", 0.0258, 0.0983, 0.5084], ["Nb", 0.9533, 0.7553, 0.0417], ["O", 0.2951, 0.2043, 0.856], ["O", 0.8979, 0.3831, 0.7369], ["O", 0.8174, 0.9639, 0.7386], ["O", 0.0761, 0.0801, 0.6513], ["O", 0.5839, 0.1203, 0.168], ["O", 0.7605, 0.1717, 0.7677], ["O", 0.2111, 0.0444, 0.4595], ["Nb", 0.5014, 0.6548, 0.0773], ["Nb", 0.6819, 0.6369, 0.5618], ["O", 0.1448, 0.7373, 0.4371], ["O", 0.0884, 0.7769, 0.122], ["O", 0.1521, 0.515, 0.5764], ["Nb", 0.745, 0.4454, 0.4071], ["O", 0.7476, 0.7628, 0.5894], ["O", 0.7738, 0.521, 0.8593], ["O", 0.6345, 0.1225, 0.917], ["Ba", 0.0691, 0.8822, 0.7391], ["Ba", 0.9676, 0.4604, 0.9376], ["Nb", 0.4598, 0.3257, 0.3859], ["O", 0.0502, 0.2409, 0.4953], ["Ba", 0.9618, 0.1857, 0.772], ["O", 0.4292, 0.2495, 0.5085], ["O", 0.9594, 0.7827, 0.8972], ["Ba", 0.9512, 0.2813, 0.2951], ["O", 0.1517, 0.4914, 0.848], ["O", 0.0361, 0.9157, 0.5184], ["O", 0.5211, 0.9421, 0.2681], ["O", 0.049, 0.0975, 0.3405], ["O", 0.589, 0.5828, 0.1801], ["Nb", 0.1706, 0.8891, 0.4584], ["Nb", 0.2013, 0.1194, 0.3092], ["Nb", 0.2521, 0.0647, 0.8929], ["O", 0.1038, 0.6816, 0.7041], ["O", 0.3481, 0.0268, 0.0023], ["O", 0.1811, 0.129, 0.1522], ["O", 0.5672, 0.608, 0.9548], ["O", 0.7911, 0.4505, 0.2662], ["Ba", 0.739, 0.9506, 0.5155], ["Nb", 0.5093, 0.0885, 0.2896], ["Ba", 0.6794, 0.234, 0.5742], ["O", 0.3591, 0.6163, 0.0853], ["O", 0.2875, 0.3914, 0.7343], ["O", 0.3309, 0.6092, 0.6958], ["O", 0.0844, 0.3347, 0.1184], ["O", 0.2769, 0.8542, 0.5567], ["O", 0.6532, 0.9108, 0.8769], ["O", 0.8774, 0.1039, 0.5146], ["O", 0.408, 0.7632, 0.3227], ["O", 0.9064, 0.6178, 0.0598], ["O", 0.9709, 0.6995, 0.3073], ["Ba", 0.7726, 0.6798, 0.24], ["Ba", 0.4911, 0.4938, 0.8047], ["Ba", 0.6565, 0.9493, 0.0809], ["Nb", 0.778, 0.468, 0.7216], ["O", 0.0952, 0.2886, 0.9093], ["O", 0.173, 0.8829, 0.2998], ["O", 0.8366, 0.3438, 0.4576], ["O", 0.6033, 0.0408, 0.6687], ["O", 0.363, 0.4363, 0.3829], ["O", 0.6052, 0.3732, 0.3962], ["Ba", 0.7055, 0.4665, 0.0595], ["Ba", 0.2261, 0.3282, 0.5385], ["O", 0.8376, 0.828, 0.0906], ["Ba", 0.3959, 0.0137, 0.5999], ["O", 0.5226, 0.8984, 0.4939], ["Nb", 0.1924, 0.565, 0.7099], ["Nb", 0.1095, 0.7339, 0.2778], ["O", 0.6585, 0.3557, 0.752], ["O", 0.8372, 0.5904, 0.6581], ["O", 0.6957, 0.4661, 0.5694], ["O", 0.3493, 0.0646, 0.2953]]}, "run_times": ["r²SCAN and HSE06 on the channel's crystal in our DFT code (4 atoms): 11 s on 16 vCPUs (Intel Xeon).", "melt and quench of the insulator on the channel with PET-MAD, 10 runs (276 atoms): 1,013 to 7,109 s each on 16 vCPUs (AMD EPYC).", "r²SCAN relaxation of the stack in our DFT code, 10 runs (366 atoms): 547 to 914 s each on 16 vCPUs (AMD EPYC).", "melt, quench and vibrations of the glass with PET-MAD, on its energy's gradient, 6 runs (99 atoms): 1,965 to 2,122 s each on 4 vCPUs (Intel Xeon).", "r²SCAN relaxation of the glass in our DFT code, 6 runs (99 atoms): 332 to 1,158 s each on 16 vCPUs (AMD EPYC, Intel Xeon).", "levels of the glass in our DFT code, once with HSE06 and twice with dielectric-dependent PBE0, 6 runs (99 atoms): 512 to 792 s each on 16 vCPUs (Intel Xeon)."]}